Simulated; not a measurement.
{"material": "amorphous Ba₄₀Al₃₅Hf₂₅ oxide", "nominal_atomic_percent": {"Al": 14.43, "Ba": 16.49, "Hf": 10.31, "O": 58.76}, "how_its_cells_were_made": "The learned potential PET-MAD-S 1.6 cooled 6 melts of about 97 atoms (starting temperature 4300 to 4500 K) at 95 to 98 K/ps, with its pressure corrected to DFT's, to 45% of their starting temperature, and then to 300 K in a few ps. VASP, in r²SCAN+rVV10 without spin, then relaxed each glass's atoms and volume at 0 K. Springs kept the hot anions from pairing. So fast a quench leaves more disorder than a real glass has, and the composition may really crystallise or unmix.", "cells": 6, "density": {"method": "The volume that VASP's r²SCAN+rVV10 gave after the learned potential's quench.", "known_error": "It was 4% from the measured density (root mean square) in 45 oxide glasses and dense films.", "g_per_cm3": 5.5}, "thermal_conductivity": {"method": "Calculated by the harmonic theory of Allen and Feldman, in r²SCAN+rVV10 without spin, by our plane-wave PAW DFT code. That relaxed each cell's atoms again at its volume, to 0.003 eV/Å, and found its force constants by perturbation theory, at 500 eV and Γ. They were interpolated to 4×4×4 wavevectors, with the long-ranged forces of the Born charges. A mode's diffusivity sums its couplings to the others by the heat flux, and we gave that sum's delta function a Gaussian's standard deviation of 1 to 1.1 meV, which is four spacings of the lower half of the modes. The modes have Bose–Einstein statistics, and the structure is frozen at every temperature. Anharmonicity, the long free paths of sound waves, any electrons' heat and a film's interfaces are left out.", "known_error": "It usually reads low, and it failed its check on films. For about 55 bulk oxide glasses at room temperature, it gave a median 0.8 of the measured value, and 0.65 to 1.1 for eight in ten. About a quarter of those were measured as diffusivities, which we multiplied by our own heat capacities. For 19 oxide and nitride films the median was 0.8 too, but that range was 0.5 to 1.6, and it predicted the changes between one laboratory's films no better than assuming none. In–Zn and In–Ga–Zn oxides read 0.45 to 0.75, and no oxide of Hf or Zr could be checked. Other temperatures are nearly unchecked, and the cold values can be much lower still, as Si₃N₄'s was at 100 K.", "numerical_tests": "In tests on three to fourteen oxide cells each, other k-points, a higher cutoff or HSE06 moved the value at 300 K by under 2%. Twice the atoms moved Al₂O₃'s by 2%, and SiO₂'s by −1 ± 8%. VASP's force constants, with our own sum, agreed within 3% in two cells.", "cautions": ["Some of these results are doubtful; see the notes after them."], "at_300_k_w_per_m_k": 0.536, "its_standard_error_over_the_cells": 0.01, "by_cell_at_300_k_w_per_m_k": {"1": 0.568, "2": 0.518, "3": 0.532, "4": 0.551, "5": 0.551, "6": 0.497}, "thermal_diffusivity_at_300_k_mm2_per_s": 0.279, "by_temperature_w_per_m_k": {"100 K": 0.307, "150 K": 0.397, "200 K": 0.46, "250 K": 0.504, "300 K": 0.536, "400 K": 0.576, "500 K": 0.599, "600 K": 0.613}, "notes_on_the_results": {"cautions": ["In cell 4, some interpolated modes away from Γ are imaginary, and are left out."]}}, "minimum_thermal_conductivity": {"method": "Cahill and Pohl's formula, for comparison, with the speeds of sound from Voigt's averages of VASP's r²SCAN+rVV10 elastic constants. For those a learned potential proposed how the ions follow a strain.", "known_error": "For about 75 oxides and nitrides, the value at 300 K was a median 1.0 times the measured one, and 0.7 to 1.6 for eight in ten. Such cells' Young's moduli average about a fifth under the measured ones, so the speeds are probably a tenth low.", "longitudinal_and_transverse_speeds_km_per_s": [4.2, 2.21], "at_300_k_w_per_m_k": 0.69, "at_high_temperature_w_per_m_k": 0.74}, "thermodynamics": {"method": "Our harmonic sums over the same r²SCAN+rVV10 modes of our DFT code, at constant volume.", "known_error": "They weren't checked against measurements. They leave out anharmonicity, expansion, the glass transition and the configurational entropy.", "heat_capacity_j_per_g_k": {"100 K": 0.169, "150 K": 0.234, "200 K": 0.283, "250 K": 0.321, "300 K": 0.349, "400 K": 0.387, "500 K": 0.409, "600 K": 0.422}, "vibrational_entropy_at_300_k_j_per_k_and_mole_of_atoms": 22.9, "zero_point_energy_mev_per_atom": 66.1}, "vibrations": {"method": "Our sums over the same harmonic r²SCAN+rVV10 modes and Allen–Feldman diffusivities of our DFT code, with the cells pooled. A participation ratio is 1 where all atoms share a mode's energy equally.", "known_error": "They weren't checked against measurements. In four cells of various glasses, VASP's wavenumbers agreed within about 5 cm⁻¹ (root mean square). So small a cell describes the lowest band poorly, and overstates a localised mode's participation ratio.", "columns": ["per cent of the modes", "their mean diffusivity in mm²/s", "per cent of the conductivity at 300 K", "their mean participation ratio at Γ", "per cent of the infrared intensity at Γ, by the Born charges of every cell"], "by_wavenumber_per_cm": {"0 to 50": [4.1, 0.549, 10.5, 0.16, 0.4], "50 to 100": [12.2, 0.377, 21.4, 0.21, 1.6], "100 to 150": [10.6, 0.297, 14.4, 0.28, 3.1], "150 to 200": [8.0, 0.232, 8.2, 0.36, 3.8], "200 to 250": [7.5, 0.247, 7.9, 0.36, 5.3], "250 to 300": [7.3, 0.267, 7.9, 0.35, 6.6], "300 to 350": [6.7, 0.291, 7.5, 0.34, 6.9], "350 to 400": [6.1, 0.27, 6.0, 0.33, 6.7], "400 to 450": [5.5, 0.215, 4.0, 0.29, 6.8], "450 to 500": [4.6, 0.199, 2.8, 0.23, 6.7], "500 to 550": [4.1, 0.193, 2.3, 0.19, 7.2], "550 to 600": [3.3, 0.176, 1.5, 0.2, 5.5], "600 to 650": [3.7, 0.158, 1.4, 0.18, 6.9], "650 to 700": [3.5, 0.159, 1.2, 0.17, 6.6], "700 to 750": [3.3, 0.141, 0.9, 0.14, 6.6], "750 to 800": [3.2, 0.159, 0.9, 0.14, 7.3], "800 to 850": [2.9, 0.169, 0.7, 0.12, 5.8], "850 to 900": [2.2, 0.136, 0.4, 0.09, 4.0], "900 to 950": [1.1, 0.082, 0.1, 0.05, 1.9], "950 to 1000": [0.1, 0.038, 0.0, 0.02, 0.0]}}, "dielectric_response": {"method": "Perturbation theory in r²SCAN+rVV10 by our DFT code, on a shifted 2×2×2 mesh, with the ions' part from the harmonic modes at Γ. One soft mode can dominate that part in a cell, so these are medians over every cell.", "known_error": "These weren't themselves checked against measurements. In 356 oxide cells both constants were a median 2% above those of a method in VASP, whose static constant erred by about 25% against measured oxides. That one was 1.6 to 1.8 times too high for five of nine films with much La or Zr, and only 0.4 to 0.6 of the four highest measured constants, those of Nb₂O₅, SrTa₂O₆, LaLuO₃ and a bismuth borate.", "electronic_dielectric_constant": 3.23, "static_dielectric_constant": 13.5, "mean_born_charges_e": {"Al": 2.57, "Ba": 2.67, "Hf": 4.24, "O": -2.12}}, "run_times": ["r²SCAN+rVV10 relaxation, perturbation theory with a field and Allen–Feldman sums in our DFT code, 6 runs (97 atoms): 587 to 676 s each on 16 vCPUs (AMD EPYC)."]}